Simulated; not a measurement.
{"formula": "Ca3(BO3)2", "space_group": "R-3c", "property": "point defect", "of": {"defect": "Ge on B's site"}, "method": {"name": "r²SCAN supercell at one k-point, searched from several starting structures in PBEsol, corrected for its size, and set against HSE06's band edges", "program": "VASP 6.6.1, with our DFT code for the band edges and the permittivity, and pydefect 0.10.1 for the correction"}, "notes": ["Charges from +1 to −3 were calculated, in a supercell of 88 atoms whose images lie 10.7 Å apart. There, at one mean-value k-point, away from Γ, VASP relaxed 15 defect structures with PBEsol, and then, with r²SCAN, the best at each charge that the defect held. A relaxation stops, often at its first step in the second functional, once it is predicted to gain under 4 meV more in the first or 8 meV in the second, and that gain is counted. One that runs out of steps may have up to 50 meV left. The size correction (after Kumagai and Oba) uses a static permittivity of 9.1 to 12.4 by axis.", "The remaining notes are on the crystal's structure and ground state.", "The gap in r²SCAN is typically 20 to 30% too narrow, by our tests."], "caution": "Some of these results are doubtful; see the notes after them.", "structure": {"cell": {"a": 8.624, "c": 11.773}, "sites": [["Ca", "18e", 0.3586, 0, 0.25], ["B", "12c", 0, 0, 0.1174], ["O", "36f", 0.0129, 0.1663, 0.385]], "relaxed_in": "r²SCAN", "starting_structure": "a measured one from the Crystallography Open Database"}, "values": {"host_band_gap_eV": 6.75, "stable_charges": [1, 0, -1], "further_charges_may_be_stable": true, "transition_levels": [{"charges": "+1/0", "above_valence_band_eV": 2.39, "below_conduction_band_eV": 4.36}, {"charges": "0/-1", "above_valence_band_eV": 3.21, "below_conduction_band_eV": 3.55}], "formation_energy_with_fermi_level_at_valence_band_top_eV": {"+1": -0.2, "0": 2.19, "-1": 5.4}, "formation_energy_with_fermi_level_in_mid_gap_eV": 2.02, "growth_for_these_energies": {"favours_the_defect": "most", "chemical_potentials_from_elements_at_0_K_eV": {"Ge": 0.0, "B": -2.59}, "in_equilibrium_with": ["elemental Ge", "solid Ca₂GeO₄ from the Materials Project"]}, "unpaired_electrons": {"+1": 0, "0": 1, "-1": 0}, "capture_of_a_carrier": {"charge_before": 0, "captures": "electron", "zero_phonon_line_eV": 3.55, "relaxation_energy_eV": 1.34, "mean_phonon_energy_meV": 76, "huang_rhys_factor": 17.7, "classical_barrier_to_nonradiative_capture_eV": 0.91, "emission_peak_if_radiative_eV": 2.21, "emission_width_at_300_K_eV": 0.79}}, "ground_state": {"method": "r²SCAN", "program": "our DFT code", "energy_above_hull_meV_per_atom": 0, "magnetic_order": "none"}, "notes_on_the_results": {"notes": ["Aligned by the mean electrostatic potential, HSE06's valence-band top lies 0.81 eV below r²SCAN's, and its conduction-band bottom 0.28 eV above r²SCAN's, whose gap is 5.66 eV with the supercell's settings. Unless it is said below, a deep level stays put while those edges move, so its depth changes by that edge's shift.", "At a charge of +1, it has 3 O at 1.70 Å, where B had 3 O at 1.38 Å. At a charge of 0, with one unpaired electron and 37% of the atoms' spin on one Ge, it has 3 O at 1.79 Å, where B had 3 O at 1.38 Å, and lies 0.6 Å off the site. At a charge of −1, it has 3 O at 1.84 Å, where B had 3 O at 1.38 Å, and lies 0.7 Å off the site. At a charge of −3, it has 2 O at 1.90 Å and 1 B at 2.22 Å, where B had 3 O at 1.38 Å (of which 1 O is now 3.21 Å away), and lies 0.8 Å off the site, and one O atom has moved 1.6 Å away from the defect's site.", "At a charge of 0 the defect can capture an electron from the conduction-band bottom, which frees 3.55 eV. The atoms then move, by 1.8 amu^½ Å in mass-weighted distance, and give 1.34 eV to phonons, so the emission peaks at 2.21 eV. Of that relaxation, 0.43 eV is the correction for the cell's size, mostly for the ions' polarisation beyond it. The motion and its forces are only those within the cell. By the forces that set off that motion, the phonons' mean energy is 76 meV, and so the Huang–Rhys factor is 18. That makes the band 0.75 eV wide at half its height in the cold, and 0.79 eV at 300 K. The two states' parabolas cross 0.91 eV up, which is the classical barrier to capture without light. Any error in HSE06's gap passes into these energies. Stiff modes rule the phonons' mean energy, so the Huang–Rhys factor is a lower bound. The electron is taken from its band's edge, though by this method it first traps itself in this crystal, by perhaps 0.93 eV, which would lower the zero-phonon line by as much. In our tests in GaN, this method's emission peaks were 0.15 to 0.9 eV too low.", "At a charge of −3, but for the move of the conduction-band bottom to HSE06's, electrons are bound hardly more deeply than in the perfect crystal, if at all, and may lie on the host. So that charge isn't counted. Whether a charge more negative than −1 is stable isn't known, since that turns on an energy that this method can't give.", "These numbers aren't settled, and are only for information. With the Fermi level at the valence-band top, the formation energy came out at 11.89 eV at a charge of −2 and 17.87 eV at −3. Counted from the valence-band top, the runs put the level (−1/−3) at 6.24 eV.", "O₂ is taken as no richer than at 1000 K and 1 bar, and all else is at 0 K. With the Fermi level less than 0.20 eV above the valence-band top, or less than 1.36 eV below the conduction-band bottom, its energy is below zero, so it would form until it had pushed the Fermi level back. The supercell's shape and volume were held, and the strain around this Ge reaches its images, so the formation energies may be too high or too low.", "Only the nearest neighbours are listed, so longer bonds may be left out. HSE06 often makes so wide a gap too narrow, by a few tenths of an eV or, in the widest, by over 2 eV, so levels may lie further from one edge or both than is given, and one just inside the true gap may be missed. The edges' error also passes into the formation energies of charged states, and of those with a shallow or localised carrier.", "The remaining notes are on the crystal's structure and ground state.", "Learned potentials relaxed some other structures of this formula and put them higher, and DFT didn't calculate them, so one may still be lower."], "on_the_method": {"known_error": "Twenty donors' levels were 0.15 eV from measured ones on average, but the seven deeper than 0.1 eV were 0.4 off and the worst 1.4; formation energies were 0.5 eV off for Schottky and Frenkel pairs, nearly all in halides, and a like calculation of neutral oxygen vacancies was 0.8 eV off."}}, "run_times": {"this_property": ["Our DFT code, r²SCAN single point (22 atoms, 50 k-points): 4 s on 4 vCPUs (AMD EPYC 9R45).", "Our DFT code, HSE06 single point with band energies (22 atoms, 3×3×3 k-mesh, bands at 1 k-point): 49 s on 16 vCPUs (AMD EPYC).", "Our DFT code, r²SCAN single point with band energies (22 atoms, 108 k-points, bands at 4 k-points): 10 s on 4 vCPUs (AMD EPYC).", "Our DFT code, r²SCAN DFPT Γ-point phonons, permittivity and Born charges with their ground state (22 atoms, 50 k-points, further k-points of its own for the field's response): 35 s on 16 vCPUs (AMD EPYC).", "pydefect, finite-size charge corrections, 19 runs: 2 to 3 s each on 4 vCPUs, summing to 46 s.", "Its runs, timed or not, include those on the perfect crystal, and any on an element, but not those behind its hull of competing phases."]}}